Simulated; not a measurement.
{"property": "XPS core-level shifts at a defect", "host": "β-Si₃N₄", "formula": "Si3N4", "space_group": "P6_3/m", "defect": "C on a site of N next to an interstitial O", "symbol": "C_N–O_i(-1)", "charge": -1, "series": ["Core-level shifts of O in β-Si₃N₄", "Core-level shifts of C in β-Si₃N₄", "Core-level shifts of the host's atoms around a guest on a site of N next to an interstitial O in β-Si₃N₄"], "method": "Every value is calculated by DFT, and not measured, in the plane-wave PAW program VASP 6.6.1. The cell has 168 sites, on a lattice from r²SCAN in our DFT code, with one mean-value k-point, a cutoff of 410 eV and the PAW files C, N, O and Si_GW. The start is the lowest state of this charge in an earlier search of many sites, shapes and spins, in r²SCAN and HSE06. Its relaxation is in the meta-GGA r²SCAN, as a closed shell. That state's bonds, charges and core levels are used to choose at most three atoms, within 5.5 Å of the defect. On that structure, r²SCAN, the screened hybrid HSE06 and the GGA PBEsol give each one's binding energy as the difference of two total energies (ΔSCF), without and with a whole core hole. Its electron leaves the cell, the valence electrons relax, and the atoms and the other core electrons are held. The hole has no spin, and there is no spin–orbit coupling. Such an energy holds a constant of the PAW file, so only its shift is given, from a reference in the same supercell. Our own code aligns each cell with the perfect one by its far atoms' core levels, and takes out the potential of a charged defect's images, as Kumagai and Oba's point charges (Phys. Rev. B 89, 195205) in the crystal's calculated static permittivity. Bader charges are from critic2, with the smooth valence density summed in the whole density's basins, so they can differ from all-electron ones. The warm-ups start from neutral atoms' density, which in a charged cell draws a harmless warning from VASP's mixer (BRMIX).", "definitions": "A positive shift is to a higher binding energy. It's that between two peaks of one sample, with one Fermi level, in the limit of few defects. A defect that moves the Fermi level also moves all the peaks together, which isn't counted. A charged defect's own potential is counted, with no screening by free carriers or by a nearby defect of the other sign. The initial-state part is from the Kohn–Sham core level in the ground state, and the screening part is the rest, which is negative where the electrons screen the hole better than at the reference. The final state is the one that an SCF with a closed shell reached, and there are no satellites, widths or intensities. Few atoms lie beside a dilute defect, so a shift doesn't show that its peak could be seen. A small v is a vacancy.", "lab_check": "This method missed its lab check, whose mark was a mean miss of 25%. On 36 shifts of a host's atom with one or two known bonds changed, r²SCAN's mean miss was 0.63 eV, or 56% of the measured shifts' mean size (59% in HSE06 and 52% in PBEsol). Of the 34 that were measured at 0.3 eV or more, it gave 33 the right sign and 1 almost no shift, but it gave the smaller shift of Si–H in silicon the wrong sign. All are lines of O, C, Si, Ge or As, so no metal's line was checked, and none was measured at a lone defect in a bulk crystal. They are of the same bond at a surface, at an interface or in a film, where its strain, screening and charge differ. Our shift was too large in 13 of the 14 where our defect was charged (mostly O–H), and too small in 15 of the 22 where it was neutral. On 6 shifts between two forms of a guest, mostly in heavily doped or implanted samples, r²SCAN's mean miss was 2.55 eV (89%), with every sign right. Most of that miss is from two shifts in SiO₂ between forms of opposite charge, which it made about 2.5 times too large.", "known_error": "In our tests in r²SCAN, a cell about twice as large moved 35 shifts at 16 charged defects by a mean 0.02 eV (1.5% of their mean size) and at most 0.08, and 12 shifts at 6 neutral ones by a mean 0.04 eV (6%) and at most 0.15, at a deep defect in silicon. A cutoff of 600 eV with harder PAW files for the light elements moved 20 shifts by a mean 0.01 eV (0.7%). Like atoms' core levels in the perfect cells differ by up to 0.04 eV, and mostly by under 0.01, so a shift of under 0.1 eV means little. Searching 61 defects again, with three times the random moves, found a lower state at 7 of their 183 stable charges (4%).", "notes": ["In our tests on a few gas molecules, the frozen core of this PAW file for Si made Si 2p shifts about 10% larger than all-electron ΔSCF's in PySCF with bonds to F or Cl, and about 20% with bonds to O."], "lines": [{"line": "O 1s", "atom": "O1", "which": "the defect's own O", "neighbours_in_r²SCAN": "1 C at 1.49 Å and 1 Si at 1.87 Å", "Bader_charge_in_r²SCAN_e": -1.21, "against": "the line of O_N(+1) in the same crystal", "shift_eV": {"r²SCAN": -4.36, "HSE06": -4.37, "PBEsol": -4.11}, "agreement_between_methods": "The three methods agree on the sign. They span 0.26 eV, or 6% of their mean size.", "parts_in_r²SCAN_eV": {"initial_state": -4.03, "screening": -0.33}, "alignment_and_images_included_in_r²SCAN_eV": -0.81, "reference_sites_in_r²SCAN": [{"neighbours": "3 Si at 1.80 Å", "Bader_charge_e": -1.69}]}, {"line": "C 1s", "atom": "C2", "which": "the defect's own C", "neighbours_in_r²SCAN": "1 O at 1.49 Å and 3 Si at 1.84 Å", "Bader_charge_in_r²SCAN_e": -1.68, "against": "the line of C_Si(0) in the same crystal", "shift_eV": {"r²SCAN": -5.95, "HSE06": -6.07, "PBEsol": -5.62}, "agreement_between_methods": "The three methods agree on the sign. They span 0.45 eV, or 8% of their mean size.", "parts_in_r²SCAN_eV": {"initial_state": -5.9, "screening": -0.05}, "alignment_and_images_included_in_r²SCAN_eV": -0.3, "reference_sites_in_r²SCAN": [{"neighbours": "4 N at 1.52 to 1.54 Å", "Bader_charge_e": 1.2}]}, {"line": "Si 2p", "atom": "Si5", "which": "the Si whose bonds the defect changes most, or one of several such, which is on or near a site of its own, 1.8 Å from the nearest part of the defect", "neighbours_in_r²SCAN": "3 N at 1.72 to 1.74 Å and 1 C at 1.84 Å", "Bader_charge_in_r²SCAN_e": 3.0, "against": "the line of Si in the perfect crystal", "shift_eV": {"r²SCAN": -1.24, "HSE06": -1.23, "PBEsol": -1.18}, "agreement_between_methods": "The three methods agree on the sign. They span 0.06 eV, or 5% of their mean size.", "parts_in_r²SCAN_eV": {"initial_state": -1.09, "screening": -0.15}, "alignment_and_images_included_in_r²SCAN_eV": -0.37, "reference_sites_in_r²SCAN": [{"neighbours": "4 N at 1.73 to 1.74 Å", "Bader_charge_e": 3.08}]}], "structure_in_r²SCAN": {"shape": "One O lies between the sites, with 1 C at 1.49 Å and 1 Si at 1.87 Å. One C lies 0.36 Å from a 3-fold site of N, with 1 O at 1.49 Å and 3 Si at 1.84 Å. Those two atoms are 1.49 Å apart. The site of N that holds C is of kind 1 of 2, which has 3 Si at 1.73 to 1.74 Å in the perfect crystal.", "largest_force_eV_per_Å": 0.02, "triplet_above_the_closed_shell_at_this_structure_and_k_point_eV": 4.69, "nearest_and_most_shifted_atoms": {"columns": "atom, x, y and z (Å from the defect's middle), Bader charge (e), and initial-state shift (eV; C 1s, N 1s, O 1s and Si 2p) from its own site in the perfect crystal, or for one of the defect's own atoms from its reference", "rows": ["O1 0.736 0.100 0.000 -1.21 -4.03", "C2 -0.736 -0.100 0.000 -1.68 -5.90", "Si3 -1.137 0.828 -1.541 +3.00 -1.09", "Si4 -0.869 -1.939 0.000 +3.01 -0.76", "Si5 -1.137 0.827 1.543 +3.00 -1.09", "Si6 1.020 1.946 0.001 +3.10 -0.51", "N7 0.178 1.941 -1.559 -2.29 -1.07", "N8 0.178 1.941 1.559 -2.29 -1.07", "N9 2.745 1.637 0.001 -2.30 -0.77", "N10 -0.072 -2.420 1.474 -2.31 -0.52", "N11 -0.073 -2.420 -1.474 -2.31 -0.52", "N12 -1.100 -0.180 -2.961 -2.32 -0.47", "N13 -1.100 -0.179 2.963 -2.32 -0.48", "N14 -2.488 -2.570 -0.003 -2.31 -0.26", "N15 -2.544 1.829 -1.480 -2.32 -0.46", "N16 -2.544 1.829 1.485 -2.32 -0.46", "Si17 1.085 2.333 2.930 +3.09 -0.66", "N18 1.280 3.881 0.001 -2.27 -0.99"]}, "references": {"C_Si(0)": "One C lies on a 4-fold site of Si, with 4 N at 1.52 to 1.54 Å.", "O_N(+1)": "One O lies on a 3-fold site of N, with 3 Si at 1.80 Å. The site of N that holds O is of kind 2 of 2, which has 3 Si at 1.73 Å in the perfect crystal."}, "primitive_cell_Å": ["0.0000 0.0000 -2.9061", "3.8027 -6.5865 0.0000", "-7.6055 0.0000 0.0000"], "supercell_matrix": [[0, 2, 1], [0, 1, -1], [-4, -1, 0]], "nearest_image_Å": 13.2}, "run_times": ["r²SCAN relaxation in VASP, with core levels and a triplet's single point, 2 runs (168 to 169 atoms): 621 to 939 s each on 16 vCPUs (AMD EPYC).", "r²SCAN relaxation of the perfect cell in VASP, with core levels and Bader charges (168 atoms): 447 s on 16 vCPUs (AMD EPYC).", "r²SCAN relaxation in VASP, with core levels, a triplet's single point and Bader charges (168 atoms): 821 s on 16 vCPUs (AMD EPYC).", "r²SCAN single point in VASP, and its Bader charges in critic2, 4 runs (168 to 169 atoms): 226 to 301 s each on 16 vCPUs (AMD EPYC).", "r²SCAN single points without a core hole and with each, in VASP, from a semilocal warm-up, 5 runs (168 to 169 atoms): 317 to 1,004 s each on 16 vCPUs (AMD EPYC).", "HSE06 single point without a core hole, in VASP, from a semilocal warm-up, 4 runs (168 to 169 atoms): 684 to 839 s each on 16 vCPUs (AMD EPYC, Intel Xeon).", "HSE06 single point with a core hole, in VASP, from a semilocal warm-up, 8 runs (168 to 169 atoms): 758 to 1,086 s each on 16 vCPUs (AMD EPYC, Intel Xeon).", "PBEsol single points without a core hole and with each, in VASP, from a semilocal warm-up, 5 runs (168 to 169 atoms): 148 to 471 s each on 16 vCPUs (AMD EPYC, Intel Xeon).", "PBEsol single point without a core hole, in VASP, from a semilocal warm-up (168 atoms): 168 s on 16 vCPUs (AMD EPYC)."]}